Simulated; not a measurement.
{"formula": "Ti6In2Ge", "space_group": "P-62m", "property": "magnetic ground state among collinear orders", "method": {"name": "r²SCAN", "program": "dft", "known_error": "On metals with no moment on V to Ni or in an f shell in our tests, it told rightly whether a magnet has a net moment or is an antiferromagnet in 4 of 7, gave moments to 7 of 18 that have no magnetic order, and made weak magnets' moments several times too large. Its competing phases and elements may have used any of our builds. Put on one zero, their energies agreed within 0.13 meV per atom in nine of ten, but about one magnetic run in fifty ended in another state."}, "notes": ["The moments are spins alone, and a site's is that within a sphere whose radius is about 0.4 of its atom's shortest bond.", "A label such as Ti1 counts that element's sites, in the structure's order.", "r²SCAN can give a metal moments that are too large, or that the real one lacks, and can choose the wrong order."], "caution": "Some of these results are doubtful; see the notes after them.", "structure": {"cell": {"a": 7.536, "c": 3.349}, "sites": [["Ti", "3f", 0.2566, 0, 0], ["Ti", "3g", 0.6313, 0, 0.5], ["In", "2c", "1/3", "2/3", 0], ["Ge", "1b", 0, 0, 0.5]], "relaxed_in": "r²SCAN", "starting_structure": "a calculated one from the Alexandria database"}, "values": {"magnetic_order": "antiferromagnetic", "kind_of_order_is_decided_in_this_method": true, "net_moment_μB_per_formula_unit": 0.0, "site_moments_μB": {"Ti1": [0.18, -0.18, 0.02, -0.02], "Ti2": [1.17, -1.17, 0.87, -0.87]}, "list_of_orders": [{"order": "spins opposed in none of the Ti1–Ti1 pairs at 3.34 Å and all at 3.39 Å (0.7 μB on only half of the Ti)", "energy_meV_per_magnetic_atom": -27}, {"order": "spins opposed in all of the Ti2–Ti2 pairs at 3.39 Å (1.0 μB on only half of the Ti)", "energy_meV_per_magnetic_atom": -26}, {"order": "parallel spins (0.7 μB on Ti)", "energy_meV_per_magnetic_atom": 0}]}, "ground_state": {"method": "r²SCAN", "program": "dft", "energy_above_hull_meV_per_atom": 53}, "notes_on_the_results": {"notes": ["By their coarse meshes of k-points, the list's energies can be several meV off.", "Spins are opposed in all of the Ti2–Ti2 pairs at 3.35 Å and in 2/3 at 4.14 Å.", "This is the lowest state found from 15 collinear starts. The list's distances and energies, per magnetic atom, are from rougher runs with fewer k-points, on the structure relaxed from parallel spins. The order that ends lowest has half of Ti1–Ti2 at 2.95 Å, half at 3.35 Å, all of Ti1–Ti1 at 3.39 Å and all of Ti2–Ti2 at 3.39 Å opposed. With the two compared states relaxed and with the full k-points, this state lies 51 meV per magnetic atom below parallel spins. The order that is lowest in the list ends 12.4 meV per magnetic atom above this one. The list leaves out further states, from +5.0 up. The atoms that count as magnetic here are half of the Ti.", "In its magnetic order, a distortion strains the crystal by up to 0.4% and shifts atoms by up to 0.03 Å, which is averaged out in the structure that is given."]}}